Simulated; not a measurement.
{"formula": "RbAgCoCl6", "space_group": "C2", "property": "relaxed structure and formation energy", "method": {"name": "r²SCAN+U+rVV10 (U = 2.3 eV on Co)", "program": "dft", "known_error": "On oxides and halides with a U in our tests, it missed measured formation enthalpies by 0.03 eV per atom and volumes by 2% on average. Its competing phases and elements may have used any of our builds. Put on one zero, their energies agreed within 0.13 meV per atom in nine of ten, but about one magnetic run in fifty ended in another state."}, "notes": ["A learned potential took the relaxation's first steps, and DFT finished it. No distortion of lower symmetry was looked for, except any that an order of spins or orbitals brings, so the crystal may be unstable against one.", "The hull is built from a list of measured and predicted phases of these elements, in the same method. Most of those were relaxed by a learned potential and then loosely by DFT, which in a few left the potential's cell as it was.", "The energies of the metals with a U, and of O₂, F₂ and Cl₂, each have a shift that is fitted to measured formation enthalpies.", "A label such as Cl1 counts that element's sites, in the structure's order.", "The crystal's structure is within 0.1 Å of space group P312.", "The formation energy is relative to bcc Rb, fcc Ag, Co's fitted energy and Cl₂'s fitted energy.", "Our list of phases has no other structure of this formula, so none was compared.", "Its gap is called direct or indirect in the zone of the magnetic cell, which is twice as large as the crystal's primitive cell and folds its bands.", "r²SCAN+U+rVV10 can choose the wrong magnetic order, or give one to a crystal that really has none.", "With a U, an order of the d orbitals can distort a crystal far more than it really does."], "caution": "Some of these results are doubtful; see the notes after them.", "values": {"formation_energy_eV_per_atom": -0.978, "energy_above_hull_meV_per_atom": 96, "band_gap_eV": 0.58, "gap_is_direct": false, "least_direct_gap_eV": 0.59, "density_g_per_cm3": 3.03, "volume_Å3_per_atom": 28.3, "magnetic_order": "antiferromagnetic", "kind_of_order_is_decided_in_this_method": false, "net_moment_μB_per_formula_unit": 0.0, "dimensions_of_bonding": 3, "is_polar": false, "nearest_neighbours_Å": {"Co–Cl": 2.43, "Ag–Cl": 2.49, "Rb–Cl": 3.22}, "neighbours": {"Rb": "6 Cl (2 at 3.22 and 4 at 3.23 Å) [RbCl₆ octahedron, angles 77 to 104°]", "Ag": "6 Cl (2 at 2.49 and 4 at 2.50 Å) [AgCl₆ octahedron, angles 83 to 97°]", "Co": "6 Cl (2 at 2.43 and 4 at 2.44 Å) [CoCl₆ octahedron, angles 85 to 97°]", "Cl1": "1 Co at 2.44 Å, 1 Ag at 2.49 Å (Co–Cl–Ag 96°) and 1 Rb at 3.23 Å", "Cl2": "1 Co at 2.43 Å, 1 Ag at 2.50 Å (Co–Cl–Ag 96°) and 1 Rb at 3.23 Å", "Cl3": "1 Co at 2.44 Å, 1 Ag at 2.50 Å (Co–Cl–Ag 96°) and 1 Rb at 3.22 Å"}, "shortest_distances_of_other_pairs_Å": {"Ag–Co": 3.66}, "lowest_mixture_of_other_formulas": [{"formula": "RbAgCl3", "space_group": "Pm-3m", "share_of_atoms": 0.556, "formation_energy_eV_per_atom": -1.298, "structure_is_from": "the Materials Project"}, {"formula": "CoCl2", "space_group": "R-3m", "share_of_atoms": 0.333, "formation_energy_eV_per_atom": -1.06, "structure_is_from": "the Materials Project"}, {"formula": "Cl2", "share_of_atoms": 0.111}], "energy_above_that_mixture_meV_per_atom": 96}, "structure": {"cell": {"a": 6.321, "b": 11.032, "c": 7.304, "beta": 90.07}, "sites": [["Rb", "2a", 0, 0, 0], ["Ag", "2b", 0, 0.6656, 0.5], ["Co", "2b", 0, 0.3327, 0.5], ["Cl", "4c", 0.1279, 0.4959, 0.6961], ["Cl", "4c", 0.1755, 0.1844, 0.6929], ["Cl", "4c", 0.1863, 0.819, 0.6934]], "relaxed_in": "r²SCAN+U+rVV10 (U = 2.3 eV on Co)", "before_relaxation": {"source": "a calculated one from the Alexandria database", "space_group": "P312", "cell": {"a": 6.551, "c": 7.146}, "sites": [["Rb", "1a", 0, 0, 0], ["Ag", "1d", "1/3", "2/3", 0.5], ["Co", "1f", "2/3", "1/3", 0.5], ["Cl", "6l", 0.3931, 0.0463, 0.6832]]}}, "notes_on_the_results": {"notes": ["The crystal's relaxation began in space group P312 with 9 atoms in the primitive cell, and didn't keep that symmetry.", "Through its 6 Cl, Ag shares edges with 3 Co. Through its 6 Cl, Co shares edges with 3 Ag. That count leaves out Rb.", "The magnetic order is undecided, since the lowest states are too close to rank with confidence.", "Occupations of the d shells' natural orbitals, out of 1 for each spin, with U = 2.3 eV on Co: Co, majority 1.00 × 5 and minority 0.99, 0.98, 0.14 × 2, 0.04.", "The electrons with a U may settle in several states, and this is the lowest that a search found in this cell. The orbitals with a U have less symmetry than the starting structure, and the atoms were free to follow.", "The crystal has moments on Ag, which has no U, and in our tests on such compounds the gap in r²SCAN+U+rVV10 was typically a third of HSE06's."]}, "run_times": {"relaxation_and_ground_state": ["The learned potential PET-OMat, first guess at the structure, which DFT may not use (9 atoms): 7 s on 4 vCPUs (AMD EPYC).", "r²SCAN+U+rVV10 single point, 13 runs (9 atoms): from 8 s (4×4×4 k-mesh, spin-polarised) to 30 s (36 k-points, spin-polarised) on 4 vCPUs (AMD EPYC), summing to 3.9 min.", "r²SCAN+U+rVV10 single point, 56 runs (spin-polarised): from 6 s (9 atoms, 150 k-points, light settings) to 67 s (36 atoms, 48 k-points, light settings) on 16 vCPUs (AMD EPYC), summing to 17 min.", "r²SCAN+U+rVV10 search for the lowest filling of the orbitals, 4 runs (spin-polarised, light settings): from 54 s (18 atoms, 9 k-points) to 3.0 min (9 atoms, 12 k-points) on 4 vCPUs (AMD EPYC), summing to 7.0 min.", "r²SCAN+U+rVV10 relaxation, 23 runs: from 11 s (9 atoms, 180 k-points, 2 steps) to 4.2 min (36 atoms, 48 k-points, spin-polarised, 9 steps) on 16 vCPUs (AMD EPYC), summing to 27 min.", "r²SCAN+U+rVV10 single point (18 atoms, 75 k-points, spin-polarised, light settings): 1.7 min on 16 vCPUs (AMD EPYC).", "r²SCAN+U+rVV10 single point with band energies, 2 runs (18 atoms, 96 k-points, spin-polarised): 49 s (bands at 61 k-points) and 84 s (bands at 164 k-points) on 16 vCPUs (AMD EPYC).", "Together these used 14 vCPU-hours."]}}